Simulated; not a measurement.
{"formula": "Zn2P2S6", "space_group": "C2/m", "property": "relaxed structure and ground state", "method": {"name": "MS2", "program": "VASP 6.6.1", "in_general": "The crystal is relaxed with density functional theory in VASP, a plane-wave PAW code, using MS2, a meta-GGA functional, with spin. DFT starts from a learned potential's guess (PET-MAD or PET-OMat) where that lies near the starting structure, and from the starting structure too where the guess goes far. A few collinear magnetic orders are tried wherever a moment survives, and the relaxation keeps the starting symmetry unless such an order lowers it. All this is at 0 K, for perfectly ordered crystals, without zero-point energy, spin–orbit coupling, a Hubbard U or long-range dispersion forces. VASP gives the energies, forces and stresses, and our own optimiser moves the atoms and the cell, with the stress corrected for the finite cutoff. In our tests, runs on one structure settled in states up to 0.17 eV per atom apart, and volumes were up to 8% too small."}, "notes": ["Its formula, as written here, counts as 2 formula units."], "structure": {"cell": {"a": 5.952, "b": 10.314, "c": 7.148, "beta": 106.01}, "sites": [["Zn", "4g", 0, 0.1672, 0], ["P", "4i", 0.4472, 0, 0.8422], ["S", "4i", 0.248, 0, 0.2324], ["S", "8j", 0.2423, 0.3353, 0.232]], "relaxed_in": "MS2", "starting_structure": "a calculated one from the Materials Project", "before_relaxation": {"space_group": "C2/m", "cell": {"a": 6.011, "b": 10.41, "c": 7.493, "beta": 105.37}, "sites": [["Zn", "4g", 0, 0.167, 0], ["P", "4i", 0.4493, 0, 0.847], ["S", "4i", 0.245, 0, 0.2236], ["S", "8j", 0.2384, 0.3355, 0.2238]]}}, "values": {"volume_Å3_per_atom": 21.09, "density_g_per_cm3": 3.03, "formation_energy_eV_per_atom": -0.447, "band_gap_eV": 2.63, "least_direct_gap_eV": 3.0, "magnetic_order": "none"}, "notes_on_the_results": {"notes": ["Relaxed Zn₂P₂S₆ (its formula unit is taken as ZnPS₃): space group C2/m, 10 atoms in the primitive cell, 21.09 Å³ per atom, 3.03 g/cm³", "Neighbours: Zn has 6 S (4 at 2.55 and 2 at 2.56 Å) [ZnS₆ octahedron, angles 85 to 95°]. P has 3 S at 2.03 Å and 1 P at 2.17 Å. S1 has 1 P at 2.03 Å and 2 Zn at 2.56 Å. S2 has 1 P at 2.03 Å and 2 Zn at 2.55 Å. The shortest Zn–Zn distance is 3.43 Å.", "The strongest bonds, judged by their lengths, form layers, and the shortest contact between those is S–S at 4.16 Å.", "Formation energy: −0.447 eV per atom, from hcp Zn (space group P6_3/mmc), black P (space group Cmce; measured enthalpies usually start from red P or else from white P, which lies higher) and orthorhombic S₈ (space group Fddd).", "Magnetism: no moments survive from a start with parallel spins.", "Band gap (MS2): 2.63 eV, indirect, from a point near k = (0.34, 1, −0.38) to Γ. The least direct gap is 3.00 eV, at a point near k = (0.26, 1, −0.28). Here k is in the reciprocal axes of the conventional cell."]}, "run_times": {"this_calculation": ["VASP, MS2 single point (10 atoms, 3×3×3 k-mesh, spin-polarised, light settings): 4.3 min on 4 vCPUs (AMD EPYC).", "The learned potential PET-OMat, finite-difference Hessian to precondition DFT's relaxation, 2 runs (10 atoms): 8 to 9 s each on 4 vCPUs (AMD EPYC).", "VASP, MS2 relaxation, 2 runs (10 atoms): 4.8 min (3×3×3 k-mesh, 4 steps) and 5.6 min (100 k-points, 3 steps) on 16 vCPUs (AMD EPYC).", "VASP, MS2 single point with band energies (10 atoms, 48 k-points, bands at 179 k-points): 8.7 min on 16 vCPUs (AMD EPYC).", "Together these used 5.4 vCPU-hours."]}}